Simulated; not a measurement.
{"formula": "PdAu6Al", "space_group": "Amm2", "property": "orbital make-up of the electronic states", "method": {"name": "r²SCAN, with Löwdin's projections of the states", "program": "our DFT code", "known_error": "In our tests on 61 crystals, our DFT code and VASP agreed within 0.05 eV on a centre and 1 point on a share nine times in ten, but another choice of orbitals often changes a share by 10 to 60% of itself, and typically moves a centre by 0.1 eV, or by 0.3 for an early metal's d and 0.7 for a metal's p."}, "notes": ["Our DFT code projects the states on free atoms' orbitals, made orthogonal by Löwdin's method, and our own script averages over energy, so counts and shares are approximate.", "A shell's centre is the mean energy of the middle 80% of its filled states, over all its element's atoms, and its marks are the means around their 10% and 90% points. Its count includes its share of the bonds, so a formally empty shell has one too.", "Energies are from the Fermi level, and states are counted down to −12 eV, or −17 for Al 3p. A shell may have gaps between its marks, so its centre is a mean and needn't be a level. Weight in a distant band can pull a mark far out, and the centre too.", "Densities of states are of both spins, and are converged to about 5%, except beside narrow peaks and in dips. Those at the Fermi level are averaged over about 0.1 eV, so beside a steep edge they take in its tail.", "These states are calculated without spin–orbit coupling, which would split Au 5d."], "caution": "Some of these results are doubtful; see the notes after them.", "structure": {"cell": {"a": 3.745, "b": 8.466, "c": 8.479}, "sites": [["Pd", "2a", 0, 0, 0], ["Au", "2a", 0, 0, 0.4701], ["Au", "2b", 0.5, 0, 0.7371], ["Au", "4d", 0, 0.2401, 0.2353], ["Au", "4e", 0.5, 0.2477, 0.985], ["Al", "2b", 0.5, 0, 0.2146]], "relaxed_in": "r²SCAN", "starting_structure": "a calculated one from the Alexandria database"}, "values": {"filled_shells": {"Pd 4d": {"electrons_per_atom": 9.4, "centre_eV": -2.92, "lower_mark_eV": -5.6, "upper_mark_eV": -1.6}, "Au 5d": {"electrons_per_atom": 9.7, "centre_eV": -4.64, "lower_mark_eV": -6.6, "upper_mark_eV": -2.5}, "Al 3p": {"electrons_per_atom": 2.3, "centre_eV": -4.68, "lower_mark_eV": -7.8, "upper_mark_eV": -0.6}}, "states_at_the_fermi_level_per_eV_per_atom": 0.29, "mean_states_per_eV_per_atom_in_ranges_from_the_fermi_level": {"−1.5 to 0 eV": 0.3, "−0.3 to 0 eV": 0.25, "0 to 0.3 eV": 0.3, "0 to 1.5 eV": 0.28}, "shares_at_the_fermi_level_percent": {"Au 5d": 24, "Al 3p": 19, "Pd 4d": 12, "the rest": 46}, "states_at_the_fermi_level_per_eV_per_atom_of_its_element": {"Pd 4d": 0.27, "Au 5d": 0.092, "Al 3p": 0.45}}, "ground_state": {"method": "r²SCAN", "program": "our DFT code", "energy_above_hull_meV_per_atom": 43, "magnetic_order": "none"}, "notes_on_the_results": {"notes": ["Within 1.5 eV of the Fermi level the density of states, per eV and atom and averaged over about 0.1 eV, is highest (0.57) at the lower end of that range. Within 1.5 eV of the Fermi level it is lowest (0.24) at −0.25 eV.", "The rest of the states lies in shells that aren't named, such as most elements' outer s, or in no orbital, as between the atoms. At the Fermi level it is so large that the named shells are a poor description. Most metals' empty p shells aren't projected on, so their neighbours' counts and shares take in part of that weight."]}, "run_times": {"this_property": ["Our DFT code, r²SCAN single point with density of states (8 atoms, 360 k-points, 2,178-point k-mesh for the density of states): 41 s on 16 vCPUs (AMD EPYC)."]}}